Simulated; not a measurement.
{"formula": "MnGa2", "space_group": "P4/mmm", "property": "shifts of the vibrations at Γ with pressure", "method": {"name": "harmonic modes at Γ, from force constants by displacements in r²SCAN, in cells with 2% less and more volume, with the shape and atoms relaxed, in the same magnetic order", "program": "The DFT code, with our own scripts for the modes and their slopes", "known_error": "In our only test on a metal, Sb, the slope was nearly twice the measured one, while in 14 insulators without moments, half of 62 measured slopes, all under 10 cm⁻¹ per GPa, were met within 0.4."}, "notes": ["A Grüneisen parameter is −d ln ν/d ln V, and a slope is that times the frequency over the bulk modulus, both at zero pressure and 0 K.", "In our tests, two codes' Grüneisen parameters differed by up to 0.15 for lines above 170 cm⁻¹, and mostly by up to 0.4 for those from 90 to 150, and none under 90 was compared. For a line near 90 cm⁻¹ that pressure softens fast, they were −5.9 and −4.4.", "In our tests on 20 non-magnetic metals in r²SCAN, 1.5 times the k-points along each axis changed the highest line's Grüneisen parameter by 3% or less in 18, and by 10 and 14% in the other two.", "The k-points can move a metal's low modes far: in our tests a denser mesh raised one by half in one metal, and made a large imaginary one real in another.", "The remaining notes are on the crystal's structure and ground state.", "r²SCAN can give a metal moments that are too large, or that the real one lacks, and can choose the wrong order."], "caution": "Some of these results are doubtful; see the notes after them.", "structure": {"cell": {"a": 4.315, "c": 2.627}, "sites": [["Mn", "1a", 0, 0, 0], ["Ga", "2e", 0, 0.5, 0.5]], "relaxed_in": "r²SCAN", "starting_structure": "a calculated one from the Alexandria database"}, "values": {"highest_mode_slope_cm-1_per_GPa": 6.7, "highest_mode_gruneisen_parameter": 1.83, "least_gruneisen_parameter_of_modes_from_50_cm-1": 1.3, "modes": [{"frequency_cm-1": 123, "symmetry": "Eu", "allowed_in": "infrared", "gruneisen_parameter": 1.3, "slope_cm-1_per_GPa": 2.0, "kinetic_energy_and_motion": "Ga 83%, Mn 17%"}, {"frequency_cm-1": 128, "symmetry": "B2u", "allowed_in": "neither Raman nor infrared", "gruneisen_parameter": 1.6, "slope_cm-1_per_GPa": 2.5, "kinetic_energy_and_motion": "Ga 100%"}, {"frequency_cm-1": 216, "symmetry": "A2u", "allowed_in": "infrared", "gruneisen_parameter": 1.74, "slope_cm-1_per_GPa": 4.6, "kinetic_energy_and_motion": "Mn 72%, Ga 28%"}, {"frequency_cm-1": 296, "symmetry": "Eu", "allowed_in": "infrared", "gruneisen_parameter": 1.83, "slope_cm-1_per_GPa": 6.7, "kinetic_energy_and_motion": "Mn 55%, Ga 45%"}], "bulk_modulus_GPa": 81, "percent_change_of_axes_for_1_percent_of_volume": {"a": 0.4, "c": 0.21}}, "ground_state": {"method": "r²SCAN", "program": "dft", "energy_above_hull_meV_per_atom": 19, "magnetic_order": "antiferromagnetic"}, "notes_on_the_results": {"notes": ["If it's really a metal, free electrons largely hide the infrared lines.", "A separate calculation of its harmonic spectrum, by frozen waves, found no imaginary mode at its own wavevectors."]}, "run_times": {"this_property": ["r²SCAN relaxation in a fixed cell, 5 runs (6 atoms, 832 k-points, spin-polarised, 1 step): 7 to 12 s each on 16 vCPUs (AMD EPYC), summing to 50 s.", "r²SCAN finite-difference Γ-point phonons with their ground state, 3 runs (6 atoms, 832 k-points, spin-polarised): 2.0 to 4.0 min each on 16 vCPUs, summing to 8.1 min.", "Together these used 2.4 vCPU-hours."]}}